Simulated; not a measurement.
{"formula": "TiCo5", "space_group": "Cmmm", "property": "Bader charges", "method": {"name": "r²SCAN, with Bader's analysis of the density", "program": "our DFT code", "known_error": "In our tests on over 100 crystals, our DFT code's and VASP's mean charges of an element differed by 0.01 e in the median, and by about 0.3 e at most, in perchlorates, where our DFT code's match a calculation with all the electrons."}, "notes": ["Sites are numbered by element in the order of the structure's list, and are given only where an element's atoms differ by 0.05 e or more.", "A Bader charge is not an oxidation state: in a salt it's usually smaller, and in an alloy it also counts how the atoms share the space.", "Our own script averages the atoms' charges, and gives any maximum of the density on a bond between two like atoms of a non-metal or metalloid to those atoms.", "Electrons between the atoms, as in an electride, count as an atom's unless the density has a maximum there.", "The remaining notes are on the crystal's structure and ground state.", "r²SCAN puts the magnetic metals Cr, Fe and Co too low in energy beside many of their compounds, so one that has been made can seem unstable, most of all where that element is among its competing phases.", "r²SCAN can give a metal moments that are too large, or that the real one lacks, and can choose the wrong order."], "values": {"mean_charges_e": {"Ti": 1.38, "Co": -0.28}, "charges_of_unlike_sites_e": {"Co1": -0.51, "Co2": -0.21, "Co3": -0.23}, "mean_basin_volumes_Å3": {"Ti": 9.1, "Co": 11.9}}, "structure": {"cell": {"a": 3.483, "b": 10.996, "c": 3.575}, "sites": [["Ti", "2a", 0, 0, 0], ["Co", "2c", 0.5, 0, 0.5], ["Co", "4i", 0, 0.3259, 0], ["Co", "4j", 0, 0.1739, 0.5]], "relaxed_in": "r²SCAN", "starting_structure": "a calculated one from the Alexandria database"}, "ground_state": {"method": "r²SCAN", "program": "our DFT code", "energy_above_hull_meV_per_atom": 39, "magnetic_order": "ferrimagnetic"}, "run_times": {"this_property": ["Our DFT code, r²SCAN single point with Bader charges (6 atoms, 1,344 k-points, spin-polarised): 2.1 min on 4 vCPUs (AMD EPYC)."]}}